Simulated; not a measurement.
{"formula": "Y6Ag5Sn", "space_group": "Immm", "property": "orbital make-up of the electronic states", "method": {"name": "r²SCAN, with Löwdin's projections of the states", "program": "our DFT code", "known_error": "In our tests on 61 crystals, our DFT code and VASP agreed within 0.05 eV on a centre and 1 point on a share nine times in ten, but another choice of orbitals often changes a share by 10 to 60% of itself, and typically moves a centre by 0.1 eV, or by 0.3 for an early metal's d and 0.7 for a metal's p."}, "notes": ["Our DFT code projects the states on free atoms' orbitals, made orthogonal by Löwdin's method, and our own script averages over energy, so counts and shares are approximate.", "A shell's centre is the mean energy of the middle 80% of its filled states, over all its element's atoms, and its marks are the means around their 10% and 90% points. Its count includes its share of the bonds, so a formally empty shell has one too.", "Energies are from the Fermi level, and states are counted down to −12 eV, or −17 for Y 4d, Sn 5s and Sn 5p. A shell may have gaps between its marks, so its centre is a mean and needn't be a level. Weight in a distant band can pull a mark far out, and the centre too.", "Densities of states are of both spins, and are converged to about 5%, except beside narrow peaks and in dips. Those at the Fermi level are averaged over about 0.1 eV, so beside a steep edge they take in its tail.", "The rest of the states lies in shells that aren't named, such as most elements' outer s, or in no orbital, as between the atoms. Most metals' empty p shells aren't projected on, so their neighbours' counts and shares take in part of that weight.", "The d shell of Y is wide enough to take in part of the neighbours' states, so its weight in the filled states and at the Fermi level can be too high.", "These states are calculated without spin–orbit coupling, which would split Sn 5p."], "values": {"filled_shells": {"Y 4d": {"electrons_per_atom": 2.1, "centre_eV": -2.01, "lower_mark_eV": -5.3, "upper_mark_eV": -0.3}, "Ag 4d": {"electrons_per_atom": 9.7, "centre_eV": -5.2, "lower_mark_eV": -5.5, "upper_mark_eV": -4.7}, "Sn 5s": {"electrons_per_atom": 1.4, "centre_eV": -7.82, "lower_mark_eV": -8.3, "upper_mark_eV": -4.6}, "Sn 5p": {"electrons_per_atom": 3.3, "centre_eV": -2.39, "lower_mark_eV": -4.6, "upper_mark_eV": -0.8}}, "states_at_the_fermi_level_per_eV_per_atom": 0.6, "mean_states_per_eV_per_atom_in_ranges_from_the_fermi_level": {"−1.5 to 0 eV": 0.54, "−0.3 to 0 eV": 0.57, "0 to 0.3 eV": 0.75, "0 to 1.5 eV": 0.88}, "shares_at_the_fermi_level_percent": {"Y 4d": 68, "Sn 5p": 5, "Ag 4d": 4, "the rest": 23}, "states_at_the_fermi_level_per_eV_per_atom_of_its_element": {"Y 4d": 0.82, "Ag 4d": 0.056, "Sn 5s": 0.017, "Sn 5p": 0.33}}, "structure": {"cell": {"a": 5.15, "b": 7.322, "c": 15.522}, "sites": [["Y", "4g", 0, 0.2435, 0], ["Y", "8l", 0, 0.2538, 0.3309], ["Ag", "2b", 0, 0.5, 0.5], ["Ag", "4i", 0, 0, 0.1657], ["Ag", "4j", 0.5, 0, 0.3305], ["Sn", "2c", 0.5, 0.5, 0]], "relaxed_in": "r²SCAN", "starting_structure": "a calculated one from the Alexandria database"}, "ground_state": {"method": "r²SCAN", "program": "our DFT code", "energy_above_hull_meV_per_atom": 33, "magnetic_order": "none"}, "notes_on_the_results": {"notes": ["Within 1.5 eV of the Fermi level the density of states, per eV and atom and averaged over about 0.1 eV, is highest (1.54) at +0.50 eV. It stays above half of that from +0.18 to +0.62 eV. Within 1.5 eV of the Fermi level it is lowest (0.21) at +0.85 eV."]}, "run_times": {"this_property": ["Our DFT code, r²SCAN single point with density of states (12 atoms, 7×7×7 k-mesh, 14×14×14 k-mesh for the density of states): 66 s on 16 vCPUs (AMD EPYC)."]}}